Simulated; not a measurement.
{"material": "amorphous SiO₂/largely crystalline HfO₂ with an oxide layer of 75% W and 25% Nb", "family": "dipole layers between amorphous silica and largely crystalline hafnia", "design": {"dopant": "W", "codopant": "Nb", "share": 25}, "added_cations_1e14_per_cm2": {"Nb": 1.81, "W": 5.44}, "method": "Learned potentials made this structure. NEP89 quenched the two films, and PET-MAD relaxed them, and then, with every mass set to 25 u, melted the middle of the stack at 5000 K, held it at 3200 K for 4.5 ps, cooled it to 1400 K in 9 ps and then to 100 K, and relaxed it. r²SCAN at 500 eV (PAW, Γ point, dipole correction) then relaxed it for up to 12 steps, towards 0.12 eV/Å. Atoms tagged 0 stayed where the potentials put them, and those tagged 2 moved as one body. The undoped stacks' and crystalline oxides' values were calculated beforehand in the DFT code, with the same PAW files. A threshold shift is the vacuum step of a blank, which is the same stack with a layer of HfO₂, less this stack's.", "check_against_measurements": "This method missed its check: for six elements, differences between mean shifts were 0.32 V off, where 0.25 was allowed and predicting no change gives 0.44. That supports a large change's direction, and not its size. The other quantities are unchecked. No measured shift was compared for Nb. No measured shift was compared for W.", "limits": "There is no silicon channel, gate metal or fixed charge, and the layer was put at the interface by hand. The potentials have no explicit long-range electrostatics. PET-MAD's energies favour large dipoles more than r²SCAN's do, so it probably exaggerates differences between layers. The slab's free faces can set its gap. The melt's height is fixed by an assumed volume for each oxide, which the added thickness mostly repeats.", "note": "This is one small glass. Its step scatters from glass to glass by 0.6 to 1.2 V, depending on the layer, so only the mean of many is a prediction. A state's shares are as the DFT code divides it among the atoms, and another division would give other shares.", "zero_of_the_shifts": "The blank only adds HfO₂ to HfO₂, which should shift nothing, yet its vacuum step lies 0.26 ± 0.05 V from that of the stack with no layer, for an unknown cause. So the zero of these shifts is unsure by about that much, and those from the blank were mostly more negative than the measured ones. This layer's mean shift is negative from the blank and positive from the stack with no layer, so the calculation doesn't show which way it moves a threshold.", "threshold_shift_of_all_cells_V": {"mean": -0.154, "standard_error": 0.077, "cells": 127, "mean_from_the_stack_with_no_layer": 0.11}, "r2SCAN": {"vacuum_step_hafnia_less_silica_eV": -1.356, "slab_gap_eV": 3.084, "highest_filled_state_shares": {"O": 0.96, "Si": 0.0, "Hf": 0.04, "Nb": 0.0, "W": 0.0}, "lowest_empty_state_shares": {"O": 0.37, "Si": 0.0, "Hf": 0.09, "Nb": 0.04, "W": 0.49}, "threshold_shift_V": -0.026, "largest_force_left_eV_per_angstrom": 1.981, "dopants": {"Nb": {"effective_coordination_number": 4.78, "oxygen_bond_angstrom": 1.923, "share_of_its_oxygens_on_Si": 0.0, "share_of_its_oxygens_on_Hf": 0.91}, "W": {"effective_coordination_number": 4.34, "oxygen_bond_angstrom": 1.83, "share_of_its_oxygens_on_Si": 0.07, "share_of_its_oxygens_on_Hf": 0.59}}, "Si_O_Si_bridges": 47, "oxygens_on_one_Si": 2, "O_O_bonds": 0}, "structure_from_the_learned_potentials": {"cell_angstrom": [10.5, 10.5, 31.0], "elements": "O O O O O O O O Si O Si O O O Si O Si O O Si O Si O O Si Si Si O O O Si O O O Si O Si O O O Si O O O O O O O O Si Si Si Si O Si O O O O Si O O Si O Si O Si O O O Si Si Hf O O Hf Hf O O O O Hf O O O O O Hf O Hf O O O O Hf O O Hf O Hf O Hf O O O O O O Hf O O O O Hf Hf Hf O Hf O O Hf O O O Hf O Hf O O O Hf Hf O O Hf O Hf O O O Hf O Hf O O O O Nb O O W O O O O O O O O W O O O O O O W O O Nb O W O W W", "tags": "0010101011011011001010000001111001010101011010001010001011110011101010112121222212122121111211212112121222112222121121221121221221221121111212111111111111111111111111111111111", "positions_angstrom": [[5.346, 7.885, 5.734], [6.791, 5.822, 6.135], [5.741, 0.163, 10.079], [0.037, 2.566, 6.95], [6.167, 6.402, 11.988], [3.437, 4.273, 8.369], [8.651, 5.537, 12.323], [1.665, 0.792, 5.982], [2.178, 9.802, 11.75], [7.306, 2.108, 10.487], [1.586, 2.216, 6.744], [7.262, 4.924, 10.144], [0.931, 9.554, 10.682], [2.336, 8.826, 7.481], [7.274, 0.638, 9.753], [1.897, 3.259, 10.389], [7.77, 0.373, 6.583], [4.191, 5.452, 6.111], [6.806, 3.755, 12.497], [1.474, 7.513, 7.957], [5.199, 1.73, 12.119], [8.383, 5.905, 6.404], [7.542, 0.557, 8.179], [5.347, 9.317, 7.931], [9.937, 8.491, 6.194], [5.214, 8.133, 9.045], [2.143, 9.734, 6.12], [0.749, 4.748, 12.17], [2.063, 7.834, 14.806], [4.524, 8.085, 10.53], [1.251, 1.5, 13.426], [5.153, 6.782, 8.13], [8.458, 3.424, 8.27], [2.335, 2.707, 13.076], [2.932, 2.97, 9.184], [3.318, 0.168, 11.04], [5.375, 6.476, 6.533], [6.619, 8.985, 12.294], [8.534, 5.994, 8.03], [2.366, 8.19, 11.982], [9.028, 3.075, 6.772], [7.544, 1.027, 12.86], [9.857, 4.938, 10.034], [8.937, 9.77, 6.284], [10.428, 7.14, 11.443], [9.098, 7.178, 5.658], [3.725, 9.862, 5.678], [1.899, 6.135, 7.177], [8.278, 10.228, 10.671], [8.52, 4.809, 9.14], [6.044, 7.859, 11.261], [2.922, 4.879, 6.938], [5.168, 9.394, 6.302], [10.449, 7.977, 7.649], [7.869, 10.048, 12.234], [0.84, 8.941, 5.415], [6.733, 7.988, 9.784], [0.218, 2.08, 12.26], [9.09, 9.447, 13.168], [1.32, 3.28, 11.895], [6.382, 10.398, 5.869], [2.355, 1.893, 8.131], [1.189, 7.934, 10.868], [4.259, 2.303, 9.789], [6.75, 2.21, 12.038], [8.192, 1.866, 6.075], [4.593, 1.08, 10.771], [2.261, 3.598, 6.147], [1.704, 7.219, 9.516], [8.988, 4.465, 5.92], [10.046, 5.582, 11.517], [7.18, 5.152, 11.75], [3.944, 2.457, 25.159], [9.123, 7.327, 21.775], [2.655, 4.21, 25.529], [9.57, 4.216, 18.162], [1.279, 4.209, 24.06], [0.156, 9.459, 23.763], [7.936, 5.952, 23.569], [7.931, 9.454, 23.568], [6.458, 0.896, 21.948], [3.941, 9.457, 25.16], [8.664, 7.881, 18.047], [5.41, 5.958, 23.762], [5.095, 7.707, 25.581], [9.291, 1.128, 21.21], [2.682, 9.457, 23.577], [8.458, 9.904, 18.733], [1.275, 4.162, 21.964], [3.54, 1.337, 18.993], [9.968, 0.731, 18.276], [7.9, 7.706, 25.521], [4.923, 10.255, 19.335], [9.637, 10.17, 16.094], [1.278, 7.71, 24.061], [3.138, 3.833, 18.421], [2.65, 0.707, 25.531], [5.693, 9.56, 21.191], [9.177, 3.752, 21.523], [3.946, 5.957, 25.157], [3.956, 4.606, 21.452], [6.53, 4.209, 24.055], [4.013, 0.447, 21.712], [10.341, 7.71, 25.585], [5.097, 4.208, 25.582], [2.652, 7.71, 25.533], [3.899, 8.285, 21.378], [5.215, 2.424, 19.977], [9.189, 9.457, 25.152], [2.686, 5.961, 23.576], [0.159, 2.46, 23.764], [5.405, 9.459, 23.765], [9.144, 5.854, 19.493], [9.191, 2.458, 25.153], [8.254, 5.544, 21.438], [7.326, 6.325, 18.265], [5.092, 0.708, 25.584], [0.374, 2.452, 21.292], [7.899, 0.71, 25.517], [10.339, 0.708, 25.581], [2.25, 4.6, 20.232], [3.724, 6.141, 19.444], [7.902, 4.211, 25.53], [6.314, 7.698, 22.03], [6.522, 0.709, 24.052], [7.933, 2.466, 23.569], [4.962, 6.455, 21.128], [0.162, 5.96, 23.768], [10.344, 4.207, 25.583], [1.206, 0.623, 21.986], [1.276, 0.709, 24.059], [9.191, 5.956, 25.155], [0.715, 1.347, 14.931], [0.518, 3.492, 19.532], [6.525, 7.709, 24.051], [2.025, 1.247, 17.431], [4.405, 2.559, 21.748], [6.652, 5.79, 20.16], [8.201, 5.145, 17.068], [2.684, 2.455, 23.578], [7.674, 2.333, 21.061], [5.407, 2.459, 23.764], [9.549, 9.168, 21.714], [2.652, 2.44, 20.564], [3.013, 5.955, 16.529], [2.348, 10.253, 19.658], [7.775, 9.47, 20.555], [2.48, 9.631, 21.381], [7.309, 1.131, 19.127], [7.488, 8.463, 15.223], [0.066, 7.279, 18.798], [5.534, 7.007, 17.412], [6.587, 3.978, 21.972], [7.879, 3.459, 19.229], [7.534, 2.313, 16.658], [1.187, 6.437, 19.923], [6.799, 9.655, 17.447], [1.101, 5.262, 14.752], [3.869, 9.252, 17.089], [5.278, 8.877, 17.988], [9.996, 7.376, 15.274], [10.396, 2.926, 16.796], [5.66, 8.006, 19.646], [10.157, 8.928, 19.73], [1.78, 0.019, 13.123], [4.962, 1.729, 17.516], [6.537, 2.497, 18.027], [1.115, 8.379, 21.86], [0.261, 5.767, 17.507], [4.134, 5.296, 17.82], [1.046, 8.04, 17.545], [1.348, 6.612, 15.762], [5.799, 4.336, 17.769], [9.105, 8.868, 14.939], [0.385, 1.234, 16.784]]}, "structure_after_r2SCAN": {"cell_angstrom": [10.5, 10.5, 31.0], "elements": "O O O O O O O O Si O Si O O O Si O Si O O Si O Si O O Si Si Si O O O Si O O O Si O Si O O O Si O O O O O O O O Si Si Si Si O Si O O O O Si O O Si O Si O Si O O O Si Si Hf O O Hf Hf O O O O Hf O O O O O Hf O Hf O O O O Hf O O Hf O Hf O Hf O O O O O O Hf O O O O Hf Hf Hf O Hf O O Hf O O O Hf O Hf O O O Hf Hf O O Hf O Hf O O O Hf O Hf O O O O Nb O O W O O O O O O O O W O O O O O O W O O Nb O W O W W", "tags": "0010101011011011001010000001111001010101011010001010001011110011101010112121222212122121111211212112121222112222121121221121221221221121111212111111111111111111111111111111111", "positions_angstrom": [[5.346, 7.885, 5.734], [6.791, 5.822, 6.135], [5.688, 0.208, 10.094], [0.037, 2.566, 6.95], [6.212, 6.395, 11.987], [3.437, 4.273, 8.369], [8.712, 5.585, 12.293], [1.665, 0.792, 5.982], [2.051, 9.971, 11.913], [7.334, 2.103, 10.482], [1.586, 2.216, 6.744], [7.276, 4.9, 10.16], [0.945, 9.727, 10.696], [2.336, 8.826, 7.481], [7.236, 0.638, 9.746], [1.817, 3.306, 10.319], [7.77, 0.373, 6.583], [4.191, 5.452, 6.111], [6.922, 3.756, 12.536], [1.474, 7.513, 7.957], [5.287, 1.78, 12.169], [8.383, 5.905, 6.404], [7.542, 0.557, 8.179], [5.347, 9.317, 7.931], [9.937, 8.491, 6.194], [5.214, 8.133, 9.045], [2.143, 9.734, 6.12], [0.853, 4.948, 12.1], [0.808, 8.277, 14.887], [4.504, 8.067, 10.533], [1.174, 1.798, 13.495], [5.153, 6.782, 8.13], [8.458, 3.424, 8.27], [2.365, 2.841, 12.978], [2.932, 2.97, 9.184], [3.329, 0.239, 11.352], [5.375, 6.476, 6.533], [6.563, 9.002, 12.286], [8.534, 5.994, 8.03], [2.228, 8.342, 12.094], [9.028, 3.075, 6.772], [7.629, 1.006, 12.84], [9.873, 4.982, 10.013], [8.937, 9.77, 6.284], [10.364, 7.279, 11.326], [9.098, 7.178, 5.658], [3.725, 9.862, 5.678], [1.899, 6.135, 7.177], [8.23, 10.195, 10.637], [8.52, 4.809, 9.14], [6.021, 7.851, 11.268], [2.922, 4.879, 6.938], [5.168, 9.394, 6.302], [10.449, 7.977, 7.649], [7.86, 10.01, 12.207], [0.84, 8.941, 5.415], [6.719, 7.98, 9.794], [0.142, 2.365, 12.322], [9.106, 9.315, 13.039], [1.319, 3.428, 11.84], [6.382, 10.398, 5.869], [2.355, 1.893, 8.131], [1.161, 8.096, 10.86], [4.195, 2.308, 9.894], [6.843, 2.214, 12.05], [8.192, 1.866, 6.075], [4.582, 1.107, 10.882], [2.261, 3.598, 6.147], [1.72, 7.345, 9.536], [8.988, 4.465, 5.92], [10.087, 5.699, 11.456], [7.24, 5.153, 11.765], [3.336, 2.964, 25.345], [8.521, 7.829, 21.929], [2.047, 4.717, 25.715], [9.009, 4.57, 18.256], [0.67, 4.715, 24.245], [-0.452, 9.966, 23.948], [7.328, 6.459, 23.754], [7.322, 9.96, 23.754], [5.861, 1.394, 22.131], [3.332, 9.964, 25.345], [7.992, 8.279, 18.297], [4.801, 6.464, 23.947], [4.486, 8.214, 25.766], [8.679, 1.622, 21.315], [2.074, 9.964, 23.762], [7.823, 10.358, 18.863], [0.663, 4.656, 22.134], [2.944, 1.745, 19.24], [9.315, 0.945, 18.013], [7.292, 8.212, 25.706], [4.354, 10.708, 19.507], [9.837, 10.56, 15.746], [0.669, 8.216, 24.246], [2.445, 4.397, 18.52], [2.041, 1.214, 25.716], [5.094, 10.054, 21.364], [8.549, 4.228, 21.697], [3.338, 6.464, 25.343], [3.339, 5.118, 21.597], [5.921, 4.715, 24.24], [3.411, 0.967, 21.818], [9.733, 8.216, 25.77], [4.488, 4.714, 25.767], [2.044, 8.217, 25.718], [3.293, 8.787, 21.573], [4.673, 2.899, 20.166], [8.581, 9.964, 25.337], [2.078, 6.468, 23.761], [-0.45, 2.966, 23.949], [4.797, 9.966, 23.95], [8.548, 6.241, 19.631], [8.583, 2.965, 25.338], [7.656, 6.025, 21.605], [6.695, 6.616, 18.43], [4.484, 1.215, 25.769], [-0.25, 2.948, 21.458], [7.291, 1.216, 25.702], [9.731, 1.215, 25.766], [1.63, 5.096, 20.393], [3.116, 6.646, 19.588], [7.294, 4.717, 25.715], [5.704, 8.207, 22.215], [5.914, 1.216, 24.237], [7.324, 2.973, 23.754], [4.346, 6.967, 21.285], [-0.447, 6.467, 23.954], [9.735, 4.713, 25.768], [0.598, 1.128, 22.17], [0.667, 1.215, 24.244], [8.582, 6.463, 25.34], [0.714, 1.974, 15.037], [-0.094, 3.934, 19.7], [5.917, 8.216, 24.236], [1.46, 1.67, 17.675], [3.846, 3.104, 21.921], [6.049, 6.264, 20.385], [7.617, 5.504, 17.211], [2.076, 2.962, 23.763], [7.044, 2.823, 21.189], [4.798, 2.966, 23.949], [8.911, 9.675, 21.885], [2.087, 2.955, 20.72], [2.28, 6.583, 16.692], [1.737, 10.666, 19.838], [7.158, 9.98, 20.73], [1.861, 10.109, 21.579], [6.727, 1.607, 19.217], [7.442, 9.513, 15.168], [-0.641, 7.754, 19.009], [4.942, 7.45, 17.585], [5.931, 4.419, 22.156], [7.249, 3.948, 19.355], [6.776, 2.795, 16.739], [0.524, 6.904, 20.089], [6.182, 10.078, 17.578], [0.436, 5.556, 14.965], [3.274, 9.701, 17.245], [4.67, 9.306, 18.158], [9.129, 7.509, 15.677], [9.791, 3.238, 16.861], [5.047, 8.459, 19.83], [9.535, 9.424, 19.897], [1.508, 0.232, 13.226], [4.285, 2.225, 17.722], [5.88, 2.981, 18.169], [0.492, 8.873, 22.045], [-0.331, 6.135, 17.68], [3.446, 5.82, 17.94], [0.33, 8.445, 17.715], [0.521, 6.938, 15.949], [5.142, 4.854, 17.995], [9.076, 9.165, 14.908], [-0.032, 1.612, 16.766]]}, "run_times": ["melt and quench of 2 cells with the learned potential PET-MAD, 64 runs (175 atoms): 2,221 to 6,387 s each on 4 vCPUs (AMD EPYC, Intel Xeon).", "r²SCAN relaxation, 128 runs (175 atoms): 112 to 1,471 s each on 16 vCPUs (AMD EPYC, Intel Xeon).", "HSE06 single point, 4 runs (175 atoms): 628 to 1,194 s each on 16 vCPUs (AMD EPYC, Intel Xeon)."]}